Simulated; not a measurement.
{"step": "Ru(Me-amd)(CO)* → Ru(Me-amd)* + CO*", "abbreviations": {"Me-amd": "N,N'-dimethylacetamidinate, C4H9N2"}, "face": "RuAl(100)", "about": "Part of a network of reactions for the thermal atomic layer deposition of RuAl on itself. The slab was cut from the crystal at rev-vdW-DF2's lattice (a = 2.993 Å), and is 8.8 Å thick, with its lowest 57% of atoms held and Al outermost. In rev-vdW-DF2 it had the lowest surface energy of 8 endings of 5 low-index faces that aren't polar, each in its smallest cell, at chemical potentials midway between those of the film's equilibria with its two neighbouring solids. In rev-vdW-DF2's tests of this slab with Cl, CO and an adatom, a finer k-mesh than the energies' moved an energy of adsorption by up to 0.02 eV (0.9%), a wider cell (where the site was the same) by 0.02 eV (0.9%), and more held layers by 0.02 eV (1.2%), where the percentages are of those energies' mean size.", "method": "Plane-wave PAW DFT in our DFT code. rev-vdW-DF2 made the structures and vibrations, from starts that learned potentials proposed, and r²SCAN+rVV10, optB88-vdW and RPBE are single points on those structures. optB88-vdW is close kin to rev-vdW-DF2, so their agreement shows little, and RPBE has no dispersion, so it binds large fragments too weakly. A star marks what is adsorbed. Each fragment is alone in its cell on a clean face, where a film that grows is crowded and rough. Energies are electronic, with no zero-point energy unless they say so. The slab is Al48Ru36, with its lowest 48 atoms held, in a cell of 1.07 nm² by 27.5 Å, with a dipole correction. Its k-mesh is 2×2 shifted for structures and 3×3 for energies, which are extrapolated from a Gaussian smearing of 0.2 eV. Each energy had a search for lower electronic states. rev-vdW-DF2's also tested for a magnet, and the other methods have spin only where it found one. Wavenumbers are with the slab held still, so by the reduced mass the stretch of a bond to one of its atoms is too low, by up to about half where that atom is much the lighter. Reactants and products are each at their lowest found, and apart, from runs that aren't among those timed here. Atoms count as bonded within 1.22 times the sum of their covalent radii plus 0.1 Å, and hollows of different stacking aren't told apart.", "search": "The learned potential PET-MAD began 18 scans and 40 guesses with the bonds half made, and refined the lowest, which it also tried at 24 other places. Another learned potential climbed from 32 copies of the lowest tops. DFT tried 4 of the lowest paths, and a lower one may exist. Moves between sites and conformers are taken to be faster than the step. One calculator jumped between all these structures, which is the likely cause of any warning on its trajectory's energy.", "known_errors": ["Against 15 barriers of small molecules on Ru, Rh, Ir and NiAl, derived from measurements (three are those of functionals that match molecular beams, one of them RPBE), the mean absolute error was 0.41 eV (46% of the mean size) in rev-vdW-DF2, 0.50 (55%) in r²SCAN+rVV10, 0.35 (39%) in optB88-vdW and 0.16 (18%) in RPBE. On average rev-vdW-DF2 put the 7 from the gas 0.56 eV (77%) too low, the 5 splittings on the surface 0.29 eV (31%) too low and the 3 recombinations 0.28 eV (22%) too high. In rev-vdW-DF2, 29 differences between them of over 0.2 eV (0.87 on average) were 58% off, and 86% had the right sign. So rev-vdW-DF2 missed our pass mark (0.2 eV and 25%, with differences under 50% off and 85% right in sign). RPBE met it. Trends between faces are barely tested. No measured case had a halogen, a precursor or a large ligand, or was on Mo or a silicide.", "In all 26 whole reactions that were checked against tabulated enthalpies (of metal halides, carbonyls and RuO₄), all four methods put the way from the gaseous precursor to the film too far uphill, by a mean 1.6 to 1.9 eV a molecule (47% to 57% of the mean size). Their spread doesn't show this error, and how it's shared among the steps is unknown.", "A random 162 steps were searched again on PET-MAD alone, about three times as hard and from another seed. In rev-vdW-DF2 its top was over 0.1 eV lower (about 14% of a typical barrier) in 24, and that much higher in 11. Only 10 of the lower ones were converged saddles that lead to the products, and those were at most 0.5 eV lower.", "As a test of the program alone, VASP made r²SCAN+rVV10 single points on the same structures for 1099 steps of smaller fragments without spin. Its barriers differed from our DFT code's by a mean 0.004 eV (0.6% of their mean size), and by at most 0.03."], "outcome": "The top is a saddle that was converged on DFT's forces, with a negative curvature along its mode. DFT relaxations from its two sides gave the structures before and after it. Those could stop at 0.05 eV/Å, so either may be a shelf and no true minimum.", "top_above_the_reactants_eV": {"rev-vdW-DF2": 2.32, "r²SCAN+rVV10": 2.41, "optB88-vdW": 2.26, "RPBE": 2.12, "range": "0.29 eV, 13% of their mean size (0.15 eV without RPBE)"}, "reaction_energy_eV": {"rev-vdW-DF2": 2.31, "r²SCAN+rVV10": 2.41, "optB88-vdW": 2.26, "RPBE": 2.03, "range": "0.38 eV, 17% of their mean size (0.15 eV without RPBE)", "signs": "agree"}, "rates": {"about": "By transition-state theory, at kT/h over the highest in free energy of the top and the two sides, with no tunnelling, diffusion or count of equivalent paths. Where two fragments meet, a constant is per site, and is to be multiplied by both coverages. The adsorbate's atoms vibrate harmonically on a rigid slab, with imaginary modes and those under 50 cm⁻¹ raised to that, which understates the entropy of what is loosely bound.", "°C": [200, 300, 400], "forward": {"rev-vdW-DF2_zero_point_change_to_the_top_eV": -0.06, "rev-vdW-DF2_prefactor_over_the_top_at_300_°C_per_s": "1.8e+14", "log10_rate_constant_per_s": {"rev-vdW-DF2": [-9.9, -5.6, -2.6], "r²SCAN+rVV10": [-10.9, -6.4, -3.2], "optB88-vdW": [-9.3, -5.1, -2.2], "RPBE": [-7.8, -3.9, -1.1], "range": [3.1, 2.5, 2.1], "range_without_RPBE": [1.6, 1.3, 1.0]}}, "backward": {"rev-vdW-DF2_zero_point_change_to_the_top_eV": -0.01, "rev-vdW-DF2_prefactor_over_the_top_at_300_°C_per_s": "2.7e+12", "log10_rate_constant_per_s": {"rev-vdW-DF2": [12.4, 12.4, 12.4], "r²SCAN+rVV10": [12.5, 12.5, 12.5], "optB88-vdW": [12.4, 12.4, 12.5], "RPBE": [11.5, 11.7, 11.8], "range": [1.0, 0.8, 0.7], "range_without_RPBE": [0.1, 0.1, 0.1]}}}, "in_rev-vdW-DF2": {"apart": {"Ru(Me-amd)(CO)*": "Ru to 4 Al and 1 Ru; N to 1 Al (×2); C to 1 Al; O to 1 Al", "Ru(Me-amd)*": "Ru to 4 Al and 1 Ru; N to 1 Al (×2)", "CO*": "C to 1 Al"}, "along_the_path": {"before": {"eV_against_the_top_on_the_structures_mesh": -0.78, "parting_Ru1–C17_Å": 2.0, "bonded": "Ru to 2 Al and 1 Ru; N to 1 Al (×2); C to 1 Al"}, "top": {"eV_against_the_top_on_the_structures_mesh": 0.0, "parting_Ru1–C17_Å": 3.3, "bonded": "Ru to 4 Al and 1 Ru; N to 1 Al (×2); C to 1 Al"}, "after": {"eV_against_the_top_on_the_structures_mesh": -0.03, "parting_Ru1–C17_Å": 4.08, "bonded": "Ru to 4 Al and 1 Ru; N to 1 Al (×2); C to 1 Al"}}, "at_the_top": {"bonds_to_the_slab_Å": {"Ru1–Al(s)": [2.35, 2.37, 2.97, 2.99], "Ru1–Ru(s)": [2.93], "N6–Al(s)": [1.97], "N12–Al(s)": [1.97], "C17–Al(s)": [2.06]}, "own_bonds_Å": {"Ru1–N6": 2.38, "C2–N6": 1.47, "Ru1–C7": 2.15, "N6–C7": 1.39, "C7–C8": 1.51, "Ru1–N12": 2.34, "C7–N12": 1.39, "N12–C13": 1.47, "C17–O18": 1.16}, "bader_charge_e": -2.62, "bader_charges_e": {"Ru1": -0.92, "C2": 0.33, "N6": -1.27, "C7": 0.7, "C8": 0.03, "N12": -1.27, "C13": 0.33, "C17": 0.57, "O18": -1.12}, "work_function_eV": {"clean": 3.36, "with_it": 3.06}, "d_band_centre_of_the_bonded_atoms_when_clean_eV": -1.24, "largest_move_of_a_slab_atom_Å": 0.22, "wavenumbers_cm-1": "52i 43 51 61 86 100 123 126 161 183 185 194 226 238 254 259 286 310 320 371 446 483 493 591 766 936 991 1008 1071 1075 1085 1101 1131 1291 1301 1358 1392 1395 1407 1415 1427 1435 1441 1461 1883 2899 2900 2916 2960 2961 2977 2978 3040 3075", "structure_Å": "Ru1 0.00 0.00 1.55; C2 -3.12 -0.28 2.94; H3 -3.89 0.14 2.27; H4 -2.72 0.56 3.52; H5 -3.62 -0.99 3.62; N6 -2.11 -0.96 2.12; C7 -0.99 -1.44 2.80; C8 -0.97 -1.41 4.31; H9 0.04 -1.47 4.70; H10 -1.54 -2.28 4.71; H11 -1.43 -0.50 4.70; N12 -0.11 -2.27 2.11; C13 0.93 -2.92 2.93; H14 1.63 -3.43 2.25; H15 1.52 -2.21 3.53; H16 0.49 -3.68 3.59; C17 2.71 1.81 2.06; O18 2.58 1.76 3.22; Ru(s) -0.44 -0.61 -1.28; Al(s) 1.79 -0.32 0.07; Al(s) -2.45 -1.03 0.18; Al(s) -0.07 -2.63 0.18; Al(s) -1.02 1.56 0.09; Al(s) 3.24 2.22 0.12"}}, "run_times": ["a search for a fragment's poses with the learned potential PET-MAD (102 atoms): 1,162 s on 16 vCPUs (Intel Xeon).", "a search for a step's saddles with the learned potential PET-MAD (102 atoms): 2,140 s on 16 vCPUs (Intel Xeon).", "rev-vdW-DF2 search for a saddle and its ends in our DFT code, with the learned potential PET-MAD choosing the steps, 2 runs (102 atoms): 498 to 4,422 s each on 16 vCPUs (AMD EPYC, Intel Xeon).", "rev-vdW-DF2 relaxation of a slab in our DFT code (84 atoms): 28 s on 16 vCPUs (AMD EPYC).", "rev-vdW-DF2 single point on a slab in our DFT code, with a search for lower electronic states, 3 runs (84 to 102 atoms): 16 to 691 s each on 16 vCPUs (AMD EPYC, Intel Xeon).", "r²SCAN+rVV10 single point on a slab in our DFT code, with a search for lower electronic states, 2 runs (84 to 102 atoms): 105 to 146 s each on 16 vCPUs (AMD EPYC).", "optB88-vdW single point on a slab in our DFT code, with a search for lower electronic states, 2 runs (84 to 102 atoms): 30 to 45 s each on 16 vCPUs (AMD EPYC).", "RPBE single point on a slab in our DFT code, with a search for lower electronic states, 2 runs (84 to 102 atoms): 25 to 37 s each on 16 vCPUs (AMD EPYC).", "searches for saddles and their ends with a learned potential, and not DFT (102 atoms): 56 s on one shared H100.", "rev-vdW-DF2 force constants of an adsorbate by finite differences in our DFT code, 3 runs (102 atoms): 478 to 1,161 s each on 16 vCPUs (AMD EPYC, Intel Xeon)."]}